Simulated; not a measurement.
{"formula": "Ca2MnIr4Si3", "space_group": "P-4m2", "property": "electric field gradients and quadrupole couplings", "method": {"name": "r²SCAN", "program": "dft", "known_error": "These runs use the DFT code's usual PAW data, as the ground state did."}, "notes": ["The gradients are for atoms at rest. Vzz is the tensor's principal value of largest size. A coupling is the size of eQVzz/h, for the isotope's tabulated quadrupole moment Q (Stone, IAEA, INDC(NDS)-0833, 2021). A site's number counts its element's sites in the structure's order.", "Spin–orbit coupling is left out, which can move the gradients at and beside Ir. In our tests it moved some heavy elements' by next to nothing, and Bi's in Bi₂Se₃ by over half.", "The gradients are those of the magnetic state, whose order, uneven filling of the orbitals or slight distortion can give a site a gradient or an asymmetry that the structure's symmetry forbids. Where it makes a site's atoms differ, the largest is given. An NQR line leaves out the hyperfine field of that order, which would split it.", "The remaining notes are on the crystal's structure and ground state.", "r²SCAN can give a metal moments that are too large, or that the real one lacks, and can choose the wrong order."], "caution": "Some of these results are doubtful; see the notes after them.", "structure": {"cell": {"a": 4.117, "c": 9.987}, "sites": [["Ca", "2g", 0, 0.5, 0.2515], ["Mn", "1a", 0, 0, 0], ["Ir", "1c", 0.5, 0.5, 0.5], ["Ir", "1d", 0, 0, 0.5], ["Ir", "2g", 0, 0.5, 0.865], ["Si", "1b", 0.5, 0.5, 0], ["Si", "2g", 0, 0.5, 0.6246]], "relaxed_in": "r²SCAN", "starting_structure": "a calculated one from the Alexandria database"}, "values": {"sites": {"Ca": {"Vzz_1e21_V_per_m2": 0.98, "asymmetry": 0.06, "isotope": "43Ca", "quadrupole_coupling_size_MHz": 0.963, "highest_NQR_line_MHz": 0.206}, "Mn": {"Vzz_1e21_V_per_m2": 1.33, "asymmetry": 0.0, "isotope": "55Mn", "quadrupole_coupling_size_MHz": 10.6, "highest_NQR_line_MHz": 3.18}, "Ir1": {"Vzz_1e21_V_per_m2": 20.4, "asymmetry": 0.0, "Vzz_axis": "along c", "isotope": "191Ir", "quadrupole_coupling_size_MHz": 402, "highest_NQR_line_MHz": 201}, "Ir2": {"Vzz_1e21_V_per_m2": 19.3, "asymmetry": 0.0, "Vzz_axis": "along c", "isotope": "191Ir", "quadrupole_coupling_size_MHz": 381, "highest_NQR_line_MHz": 190}, "Ir3": {"Vzz_1e21_V_per_m2": -17.8, "asymmetry": 0.7, "Vzz_axis": "along c (towards a neighbouring Si)", "isotope": "191Ir", "quadrupole_coupling_size_MHz": 352, "highest_NQR_line_MHz": 190}, "Si1": {"Vzz_1e21_V_per_m2": -0.83, "asymmetry": 0.0}, "Si2": {"Vzz_1e21_V_per_m2": -2.15, "asymmetry": 0.05}}}, "ground_state": {"method": "r²SCAN", "program": "dft", "energy_above_hull_meV_per_atom": 0, "magnetic_order": "antiferromagnetic"}, "notes_on_the_results": {"notes": ["By Löwdin's projections in the DFT code, Ir1's d orbitals hold 8.14 electrons, and dxy + dx²−y² − (dxz + dyz)/2 − dz² is −0.25, with z along the axis of Vzz; Ir2's d orbitals hold 8.14 electrons, and dxy + dx²−y² − (dxz + dyz)/2 − dz² is −0.25, with z along the axis of Vzz; Ir3's d orbitals hold 8.24 electrons, and dxy + dx²−y² − (dxz + dyz)/2 − dz² is +0.13, with z along the axis of Vzz. These counts move charge from anions to cations, so they compare only between sites with like neighbours, and to about 0.03 electron. A positive imbalance makes Vzz more positive, but uneven p orbitals, which aren't counted, often outweigh it.", "The gradient at Ir1, Ir2 and Ir3 is less sure than the known error says.", "At Ca, Mn, Si1 and Si2, a coarser mesh of k-points may change the gradient by up to a quarter, or by 0.04 × 10²¹ V/m² where it is small."]}, "run_times": {"this_property": ["r²SCAN single point with electric field gradients (20 atoms, 576 k-points, spin-polarised): 2.1 min on 16 vCPUs (Intel Xeon).", "r²SCAN single point with electric field gradients on a coarser k-mesh as a check (20 atoms, 294 k-points, spin-polarised): 3.2 min on 4 vCPUs (Intel Xeon).", "r²SCAN single point (20 atoms, 294 k-points, spin-polarised): 2.1 min on 16 vCPUs (Intel Xeon).", "Together these used 80 vCPU-minutes."]}}